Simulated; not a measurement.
{"formula": "La2Mg3Zn", "space_group": "R-3m", "property": "plasma frequency and Fermi velocity", "method": {"name": "r²SCAN", "program": "The DFT code and BoltzTraP2 26.3.1", "known_error": "In our tests on 28 metals, its plasma frequencies missed the measured ones by 13% in the median and were mostly too high, most of all in the magnets Fe and FeSn, at 1.7 and 2.6 times the measured."}, "notes": ["BoltzTraP2 interpolated the bands from 146 irreducible k-points. The sums over the Fermi surface are at 300 K, without spin–orbit coupling. The plasma frequency is Drude's, unscreened. All electrons are taken to have one mean free path λ, which isn't calculated. Correlations that make electrons heavier are left out."], "values": {"plasma_frequency_eV": 3.5, "rms_fermi_velocity_1e5_m_per_s": 4.42, "resistivity_times_mean_free_path_1e-16_ohm_m2": 18.5, "lowest_plasma_frequency_eV": 3.44, "highest_plasma_frequency_eV": 3.62, "resistivity_times_mean_free_path_along_best_axis_1e-16_ohm_m2": 17.7, "resistivity_times_mean_free_path_along_worst_axis_1e-16_ohm_m2": 19.0}, "structure": {"cell": {"a": 6.027, "c": 14.918}, "sites": [["La", "6c", 0, 0, 0.371], ["Mg", "9d", 0.5, 0, 0.5], ["Zn", "3a", 0, 0, 0]], "relaxed_in": "r²SCAN", "starting_structure": "a calculated one from the Alexandria database"}, "ground_state": {"method": "r²SCAN", "program": "dft", "energy_above_hull_meV_per_atom": 30, "magnetic_order": "none"}, "notes_on_the_results": {"notes": ["The plasma frequency is 3.44 eV in the ab plane and 3.62 along c, with a root mean square of 3.50. On their own k-mesh, these sums have 0.63 states per eV and atom at the Fermi level.", "The resistivity times λ is 19.0 × 10⁻¹⁶ Ω m² in the ab plane and 17.7 along c, with a harmonic mean of 18.5."]}, "run_times": {"this_property": ["r²SCAN single point with band energies, 2 runs (6 atoms, 7×7×7 k-mesh): 14 s (bands at 65 k-points) and 15 s (bands at 146 k-points) on 4 vCPUs (AMD EPYC).", "r²SCAN single point with band energies (6 atoms, 7×7×7 k-mesh, bands at 320 k-points): 9 s on 16 vCPUs (AMD EPYC).", "BoltzTraP2, band interpolation and Boltzmann transport, 2 runs (6 atoms, 5 bands): 5 s (65 irreducible k-points) and 5 s (146 irreducible k-points) on 4 vCPUs (AMD EPYC).", "Together these used 5.0 vCPU-minutes."]}}